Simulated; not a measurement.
{"formula": "V9Te8", "space_group": "P1", "property": "effective masses", "method": {"name": "r²SCAN without spin–orbit coupling or phonons, as the bare bands' conductivity masses, averaged over each edge's carriers at 300 K", "program": "The DFT code and BoltzTraP2 26.3.1", "known_error": "We have no test on magnets or on bands as narrow as its electrons' and holes', whose masses depend strongly on the functional, and whose real carriers often hop as small polarons."}, "notes": ["A carrier's mass is the harmonic mean over directions.", "The distance to the next band is the least at one k-point, among the states within 0.1 eV of the edge.", "The moments are held in their order, which a real crystal may have lost at 300 K. Another order, even of nearly the same energy, can halve or double a heavy mass.", "The remaining notes are on the crystal's structure and ground state.", "r²SCAN can choose the wrong magnetic order, or give one to a crystal that really has none."], "caution": "Some of these results are doubtful; see the notes after them.", "values": {"electron_mass_mₑ": 13, "electron_masses_by_direction_mₑ": {"at 12° from [10−1]": 6.5, "at 5° from [110]": 18, "at 16° from [1−11]": 33}, "electron_density_of_states_mass_mₑ": 8.5, "effective_density_of_conduction_states_at_300_K_per_cm3": 6.2e+20, "distance_to_the_next_conduction_band_of_its_spin_eV": 0.21, "hole_mass_mₑ": 5.5, "hole_masses_by_direction_mₑ": {"at 7° from [10−1]": 3.6, "at 19° from the normal to the ac plane": 5.7, "at 13° from [111]": 10}, "hole_density_of_states_mass_mₑ": 6.2, "effective_density_of_valence_states_at_300_K_per_cm3": 3.9e+20, "distance_to_the_next_valence_band_of_its_spin_eV": 0.01}, "structure": {"cell": {"a": 7.33, "b": 7.308, "c": 7.928, "alpha": 74.07, "beta": 74.75, "gamma": 85.78}, "sites": [["V", "1a", 0, 0, 0], ["V", "1a", 0.0157, -0.0572, 0.5045], ["V", "1a", 0.0875, 0.7074, 0.8316], ["V", "1a", 0.0862, 0.7027, 0.2572], ["V", "1a", 0.1632, 0.4154, 0.0914], ["V", "1a", 0.1479, 0.4668, 0.5963], ["V", "1a", 0.3682, 0.7855, 0.9515], ["V", "1a", 0.3488, 0.777, 0.4615], ["V", "1a", 0.8004, 0.625, 0.1354], ["Te", "1a", 0.277, 0.0596, 0.664], ["Te", "1a", 0.2908, 0.0435, 0.1573], ["Te", "1a", 0.4331, 0.5114, 0.7615], ["Te", "1a", 0.4257, 0.5016, 0.259], ["Te", "1a", 0.7486, 0.908, 0.8334], ["Te", "1a", 0.7453, 0.8949, 0.3313], ["Te", "1a", 0.8984, 0.3563, 0.4244], ["Te", "1a", 0.8819, 0.3733, 0.9265]], "relaxed_in": "r²SCAN", "starting_structure": "a calculated one from the Materials Project"}, "ground_state": {"method": "r²SCAN", "program": "dft", "energy_above_hull_meV_per_atom": 62, "magnetic_order": "antiferromagnetic"}, "notes_on_the_results": {"notes": ["HSE06 puts a band edge in another valley, so the masses may differ from these.", "The gap of these bands, 0.31 eV, is well under HSE06's, 0.83, but HSE06 can overstate the gaps of such compounds, so either may be the nearer.", "The real crystal may be a metal, without these band edges.", "The magnetic cell is twice as large as the crystal's primitive cell. That folds the bands, so the next band can be the same one, brought from another wavevector.", "The remaining notes are on the crystal's structure and ground state.", "The crystal's relaxation moved far from the starting structure.", "The ground state's band edges weren't searched for again with spin–orbit coupling, so its gap with that may be too wide.", "Without a U, the gap in r²SCAN of a compound with moments on an open d shell can be several times too narrow."]}, "run_times": {"this_property": ["r²SCAN single point with band energies, 8 runs (34 atoms, 144 k-points, spin-polarised): from 2.3 min (bands at 1 k-point) to 13 min (bands at 289 k-points) on 16 vCPUs (AMD EPYC), summing to 57 min.", "BoltzTraP2, band interpolation and Boltzmann transport (34 atoms, 20 bands, 388 irreducible k-points): 7 s on 4 vCPUs (AMD EPYC).", "Together these used 15 vCPU-hours."]}}